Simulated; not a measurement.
{"material": "amorphous SiO₂/largely crystalline HfO₂ with an oxide layer of 50% Gd and 50% Ti", "family": "dipole layers between amorphous silica and largely crystalline hafnia", "design": {"dopant": "Gd", "codopant": "Ti", "share": 50}, "added_cations_1e14_per_cm2": {"Gd": 3.63, "Ti": 3.63}, "method": "Learned potentials made this structure. NEP89 quenched the two films, and PET-MAD relaxed them, and then, with every mass set to 25 u, melted the middle of the stack at 5000 K, held it at 3200 K for 4.5 ps, cooled it to 1400 K in 9 ps and then to 100 K, and relaxed it. r²SCAN in VASP at 420 eV (PAW, Γ point, dipole correction) then relaxed it for up to 12 steps, towards 0.12 eV/Å. Atoms tagged 0 stayed where the potentials put them, and those tagged 2 moved as one body. A threshold shift is the vacuum step of a blank, which is the same stack with a layer of HfO₂, less this stack's. The learned potential is poor for open 4f shells, so it melted Y in place of Gd, and only the DFT relaxation tells the two apart. There Gd is trivalent, with its 4f electrons held in the core, so their levels are left out of the gap. Our DFT code has no PAW file of Eu, Gd or Yb with 4f in the core, so VASP calculated these cells. The undoped ones are our DFT code's.", "check_against_measurements": "This method missed its check: for six elements, differences between mean shifts were 0.32 V off, where 0.25 was allowed and predicting no change gives 0.44. That supports a large change's direction, and not its size. The other quantities are unchecked. Measured with Gd alone, in other stacks: about −0.35 V from a cap of unknown dose, though +0.11 V without the gate's silicon overlayer (Caraveo-Frescas et al., Applied Physics Letters, 2012). Measured with Ti alone, in other stacks: about +0.25 V for 1 nm of its oxide (Maeng et al., Applied Physics Letters 96, 082905, 2010).", "limits": "There is no silicon channel, gate metal or fixed charge, and the layer was put at the interface by hand. The potentials have no explicit long-range electrostatics. PET-MAD's energies favour large dipoles more than r²SCAN's do, so it probably exaggerates differences between layers. The slab's free faces can set its gap. The melt's height is fixed by an assumed volume for each oxide, which the added thickness mostly repeats.", "note": "This is one small glass. Its step scatters from glass to glass by 0.6 to 1.2 V, depending on the layer, so only the mean of many is a prediction. A state's shares are of its weight inside VASP's PAW spheres, and another division would give other shares.", "zero_of_the_shifts": "The blank only adds HfO₂ to HfO₂, which should shift nothing, yet its vacuum step lies 0.26 ± 0.05 V from that of the stack with no layer, for an unknown cause. So the zero of these shifts is unsure by about that much, and those from the blank were mostly more negative than the measured ones.", "threshold_shift_of_all_cells_V": {"mean": -0.309, "standard_error": 0.072, "cells": 126, "mean_from_the_stack_with_no_layer": -0.04}, "r2SCAN": {"vacuum_step_hafnia_less_silica_eV": -1.704, "slab_gap_eV": 2.82, "highest_filled_state_shares": {"O": 0.95, "Si": 0.01, "Hf": 0.01, "Ti": 0.03, "Gd": 0.01}, "lowest_empty_state_shares": {"O": 0.11, "Si": 0.01, "Hf": 0.0, "Ti": 0.87, "Gd": 0.01}, "threshold_shift_V": -0.073, "largest_force_left_eV_per_angstrom": 0.203, "dopants": {"Gd": {"effective_coordination_number": 5.6, "oxygen_bond_angstrom": 2.313, "share_of_its_oxygens_on_Si": 0.43, "share_of_its_oxygens_on_Hf": 0.57}, "Ti": {"effective_coordination_number": 4.33, "oxygen_bond_angstrom": 1.869, "share_of_its_oxygens_on_Si": 0.65, "share_of_its_oxygens_on_Hf": 0.29}}, "Si_O_Si_bridges": 39, "oxygens_on_one_Si": 19, "O_O_bonds": 0}, "structure_from_the_learned_potentials": {"cell_angstrom": [10.5, 10.5, 30.0], "elements": "O O Si O Si Si Si O O O O Si O O O O O O O Si O Si O Si O Si Si O O Si O Si O O O O O Si O O Si O Si Si O O Si O O O O Si Si O O O Si O Si O O O O O O O O Si O Si Si O O O O O Hf O O Hf Hf Hf O O Hf O O O O O Hf O O Hf Hf Hf Hf O O O O O Hf O Hf O O O Hf O O O O O O O Hf Hf Hf Hf Hf O Hf Hf O O O O O O Hf O O Hf O O O Hf O O Hf O O O O O O O O O Ti Gd Gd Gd Gd Ti O O Ti O O O O Ti O O", "tags": "1010111001001001011010101001001001000011101110100000010011100111011000101121211111112112222112121211112112212112222211111121211111112111122111111111111111111111111111", "positions_angstrom": [[3.356, 1.079, 10.244], [4.858, 1.587, 7.954], [4.924, 6.811, 9.88], [4.294, 5.002, 7.032], [9.771, 1.27, 11.137], [1.995, 0.679, 11.134], [0.465, 5.823, 16.845], [9.667, 4.363, 6.437], [8.791, 8.791, 8.58], [9.312, 0.096, 10.149], [9.619, 6.216, 8.1], [8.195, 3.984, 7.058], [4.567, 5.613, 10.94], [8.882, 0.385, 5.486], [7.023, 5.058, 6.701], [8.616, 2.328, 10.882], [2.601, 3.229, 6.221], [2.292, 7.187, 11.525], [7.684, 1.269, 13.889], [2.325, 1.642, 6.322], [0.515, 8.01, 13.067], [7.65, 1.052, 6.331], [0.357, 6.473, 15.346], [9.894, 7.629, 8.836], [2.63, 1.135, 12.577], [5.708, 5.776, 7.289], [1.197, 8.036, 6.561], [6.292, 5.038, 12.916], [0.794, 8.129, 8.158], [0.125, 5.529, 7.006], [5.358, 8.063, 10.783], [8.999, 10.402, 8.586], [2.305, 1.253, 7.925], [4.849, 1.794, 13.883], [0.942, 1.291, 5.579], [7.701, 0.554, 7.883], [5.988, 5.991, 8.877], [3.509, 1.893, 8.832], [8.84, 9.322, 13.8], [6.697, 7.655, 12.835], [5.547, 4.477, 11.57], [0.524, 9.231, 5.708], [5.446, 8.603, 12.342], [1.019, 8.103, 11.432], [2.597, 2.367, 15.781], [8.339, 3.732, 8.654], [9.08, 10.041, 16.663], [3.242, 3.494, 8.841], [4.696, 9.592, 7.398], [5.389, 7.23, 6.628], [7.774, 2.646, 6.278], [4.857, 0.524, 6.696], [4.173, 8.086, 7.305], [9.221, 4.666, 11.322], [3.883, 7.493, 8.799], [3.593, 0.827, 5.713], [8.271, 3.798, 10.303], [9.682, 0.669, 15.5], [6.962, 6.315, 13.696], [1.544, 5.079, 7.666], [6.196, 0.616, 5.798], [9.977, 0.872, 12.7], [0.8, 1.716, 10.743], [10.294, 7.628, 10.437], [0.556, 6.672, 5.94], [5.409, 10.235, 12.02], [9.653, 10.366, 18.143], [10.387, 0.167, 6.066], [2.803, 8.039, 6.444], [2.924, 4.26, 7.436], [9.024, 0.424, 13.943], [10.269, 0.291, 7.676], [5.144, 7.997, 19.03], [8.407, 0.996, 21.703], [5.985, 4.492, 22.691], [1.354, 6.727, 17.924], [1.71, 6.238, 23.668], [4.87, 6.197, 21.27], [8.498, 2.306, 17.929], [1.348, 6.379, 20.004], [3.428, 7.772, 17.743], [6.18, 0.916, 15.13], [2.487, 9.72, 21.761], [8.344, 8.048, 21.727], [9.395, 0.989, 23.445], [7.446, 6.266, 20.121], [0.392, 0.787, 20.353], [5.983, 0.991, 22.698], [8.181, 2.739, 23.792], [3.04, 7.99, 23.629], [6.873, 6.244, 22.072], [5.207, 8.423, 16.74], [9.632, 8.619, 16.1], [1.71, 9.735, 23.671], [3.996, 7.98, 21.74], [6.874, 2.74, 22.073], [1.488, 2.599, 19.939], [8.179, 6.234, 23.788], [9.625, 5.022, 17.389], [7.453, 10.312, 16.655], [7.574, 9.816, 19.977], [9.899, 5.997, 19.82], [9.397, 4.49, 23.433], [2.993, 1.061, 19.865], [6.302, 2.608, 18.084], [3.036, 0.987, 23.619], [10.459, 2.732, 22.729], [5.35, 0.722, 18.302], [6.874, 9.741, 22.076], [8.366, 4.432, 21.661], [2.418, 6.297, 21.819], [8.179, 9.735, 23.798], [10.458, 6.237, 22.732], [10.457, 9.735, 22.741], [5.983, 7.991, 22.699], [0.67, 4.485, 24.505], [3.931, 4.483, 21.793], [3.99, 1.004, 21.771], [3.281, 1.168, 17.484], [8.534, 4.473, 19.486], [3.376, 4.236, 16.455], [7.342, 2.602, 20.063], [9.395, 7.99, 23.441], [8.807, 7.81, 19.753], [3.038, 4.491, 23.617], [2.553, 9.733, 17.996], [7.804, 7.974, 18.044], [4.948, 9.756, 21.219], [2.788, 7.878, 19.863], [4.897, 2.776, 21.212], [6.298, 9.435, 18.338], [0.25, 8.351, 20.066], [0.67, 0.99, 24.514], [9.007, 1.19, 19.658], [6.326, 2.595, 16.171], [6.727, 4.083, 10.558], [10.039, 3.1, 19.819], [1.709, 2.736, 23.666], [0.669, 7.984, 24.513], [6.868, 4.53, 18.288], [1.67, 9.788, 19.843], [2.253, 4.532, 19.962], [10.248, 3.386, 14.288], [2.471, 2.706, 21.821], [4.151, 0.206, 15.875], [1.413, 2.023, 18.011], [1.454, 9.678, 11.092], [4.154, 8.207, 13.304], [1.112, 4.978, 12.824], [2.952, 7.867, 15.681], [4.555, 1.343, 12.253], [2.077, 3.064, 13.795], [2.463, 6.719, 13.685], [6.35, 6.414, 17.345], [10.262, 2.823, 16.635], [9.703, 7.826, 14.404], [4.222, 3.001, 17.865], [1.425, 4.498, 16.688], [9.912, 4.759, 13.079], [4.676, 3.118, 11.695], [3.3, 4.737, 14.519], [5.968, 9.526, 14.434], [8.686, 6.238, 13.709], [4.413, 9.012, 15.154], [6.552, 6.312, 15.229], [4.13, 5.873, 17.382]]}, "structure_after_r2SCAN": {"cell_angstrom": [10.5, 10.5, 30.0], "elements": "O O Si O Si Si Si O O O O Si O O O O O O O Si O Si O Si O Si Si O O Si O Si O O O O O Si O O Si O Si Si O O Si O O O O Si Si O O O Si O Si O O O O O O O O Si O Si Si O O O O O Hf O O Hf Hf Hf O O Hf O O O O O Hf O O Hf Hf Hf Hf O O O O O Hf O Hf O O O Hf O O O O O O O Hf Hf Hf Hf Hf O Hf Hf O O O O O O Hf O O Hf O O O Hf O O Hf O O O O O O O O O Ti Gd Gd Gd Gd Ti O O Ti O O O O Ti O O", "tags": "1010111001001001011010101001001001000011101110100000010011100111011000101121211111112112222112121211112112212112222211111121211111112111122111111111111111111111111111", "positions_angstrom": [[3.352, 1.039, 10.203], [4.858, 1.587, 7.954], [4.952, 6.866, 9.881], [4.294, 5.002, 7.032], [9.803, 1.312, 11.113], [1.983, 0.615, 11.064], [0.346, 5.786, 16.581], [9.667, 4.363, 6.437], [8.791, 8.791, 8.58], [9.294, 0.157, 10.137], [9.619, 6.216, 8.1], [8.195, 3.984, 7.058], [4.558, 5.672, 10.935], [8.882, 0.385, 5.486], [7.023, 5.058, 6.701], [8.691, 2.418, 10.945], [2.601, 3.229, 6.221], [2.242, 7.152, 11.297], [7.694, 1.256, 13.769], [2.325, 1.642, 6.322], [0.525, 8.014, 12.93], [7.65, 1.052, 6.331], [0.321, 6.389, 15.062], [9.894, 7.629, 8.836], [2.646, 0.968, 12.512], [5.708, 5.776, 7.289], [1.197, 8.036, 6.561], [6.267, 4.946, 12.825], [0.794, 8.129, 8.158], [0.125, 5.529, 7.006], [5.437, 8.115, 10.748], [8.999, 10.402, 8.586], [2.305, 1.253, 7.925], [4.832, 1.802, 13.684], [0.942, 1.291, 5.579], [7.701, 0.554, 7.883], [5.988, 5.991, 8.877], [3.509, 1.893, 8.832], [8.792, 9.291, 13.606], [6.658, 7.589, 12.771], [5.452, 4.442, 11.499], [0.524, 9.231, 5.708], [5.516, 8.717, 12.336], [0.988, 8.091, 11.304], [2.545, 2.358, 15.561], [8.339, 3.732, 8.654], [8.962, 9.925, 16.477], [3.242, 3.494, 8.841], [4.696, 9.592, 7.398], [5.389, 7.23, 6.628], [7.774, 2.646, 6.278], [4.857, 0.524, 6.696], [4.173, 8.086, 7.305], [9.059, 4.813, 11.226], [3.883, 7.493, 8.799], [3.593, 0.827, 5.713], [8.189, 3.81, 10.28], [9.644, 0.557, 15.378], [6.912, 6.241, 13.588], [1.544, 5.079, 7.666], [6.196, 0.616, 5.798], [10.042, 0.862, 12.657], [0.844, 1.736, 10.72], [10.205, 7.609, 10.427], [0.556, 6.672, 5.94], [5.484, 10.327, 11.746], [9.483, 10.209, 17.994], [10.387, 0.167, 6.066], [2.803, 8.039, 6.444], [2.924, 4.26, 7.436], [9.016, 0.377, 13.817], [10.269, 0.291, 7.676], [4.951, 8.039, 18.727], [8.165, 1.02, 21.385], [5.74, 4.53, 22.351], [1.187, 6.754, 17.642], [1.465, 6.277, 23.328], [4.632, 6.232, 20.947], [8.274, 2.103, 17.626], [1.151, 6.432, 19.702], [3.254, 7.808, 17.464], [6.127, 0.905, 14.907], [2.25, 9.754, 21.434], [8.1, 8.076, 21.405], [9.15, 1.028, 23.106], [7.23, 6.318, 19.784], [0.204, 0.841, 20.074], [5.738, 1.03, 22.358], [7.936, 2.778, 23.453], [2.794, 8.028, 23.29], [6.628, 6.283, 21.733], [5.069, 8.425, 16.441], [9.536, 8.503, 15.926], [1.465, 9.774, 23.332], [3.762, 8.023, 21.422], [6.628, 2.779, 21.734], [1.293, 2.62, 19.616], [7.934, 6.272, 23.448], [9.478, 5.03, 17.104], [7.337, 10.232, 16.36], [7.343, 9.846, 19.688], [9.704, 6.047, 19.524], [9.152, 4.528, 23.093], [2.794, 1.076, 19.56], [6.143, 2.58, 17.838], [2.79, 1.026, 23.279], [10.213, 2.77, 22.39], [5.194, 0.716, 18.025], [6.628, 9.78, 21.736], [8.132, 4.477, 21.336], [2.194, 6.346, 21.5], [7.934, 9.774, 23.459], [10.212, 6.276, 22.392], [10.212, 9.774, 22.401], [5.738, 8.03, 22.36], [0.425, 4.523, 24.166], [3.677, 4.521, 21.452], [3.757, 1.039, 21.455], [3.16, 1.172, 17.216], [8.371, 4.521, 19.225], [3.262, 4.22, 16.242], [7.172, 2.625, 19.769], [9.15, 8.028, 23.102], [8.643, 7.865, 19.466], [2.792, 4.53, 23.278], [2.376, 9.761, 17.694], [7.638, 8.022, 17.779], [4.709, 9.792, 20.914], [2.592, 7.923, 19.542], [4.668, 2.816, 20.881], [6.132, 9.443, 18.026], [0.083, 8.359, 19.828], [0.425, 1.028, 24.175], [8.814, 1.175, 19.378], [6.155, 2.576, 15.929], [6.603, 3.892, 10.508], [9.849, 3.118, 19.413], [1.464, 2.775, 23.326], [0.424, 8.023, 24.173], [6.763, 4.474, 18.019], [1.452, 9.829, 19.513], [2.05, 4.564, 19.682], [10.174, 3.373, 14.107], [2.245, 2.732, 21.5], [4.106, 0.224, 15.634], [1.258, 1.979, 17.724], [1.396, 9.651, 10.924], [4.069, 8.258, 13.077], [1.08, 4.916, 12.598], [2.794, 7.952, 15.415], [4.538, 1.33, 12.044], [2.089, 3.024, 13.51], [2.466, 6.666, 13.434], [6.175, 6.401, 17.212], [10.095, 2.792, 16.394], [9.656, 7.782, 14.201], [4.079, 3.006, 17.668], [1.321, 4.468, 16.498], [9.866, 4.765, 12.938], [4.424, 3.19, 11.621], [3.272, 4.703, 14.328], [5.835, 9.55, 14.011], [8.627, 6.201, 13.601], [4.246, 9.037, 14.889], [6.48, 6.219, 15.112], [3.921, 5.911, 17.133]]}, "run_times": ["melt and quench of 2 cells with the learned potential PET-MAD, 64 runs (166 atoms): 3,699 to 5,642 s each on 4 vCPUs (AMD EPYC).", "r²SCAN relaxation in VASP, 128 runs (166 atoms): 1,316 to 18,866 s each on 16 vCPUs (AMD EPYC, Intel Xeon).", "HSE06 single point in VASP, 4 runs (166 atoms): 1,279 to 2,992 s each on 16 vCPUs (AMD EPYC, Intel Xeon)."]}